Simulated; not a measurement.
{"series": "Core levels of the products of the adsorption of SiMeCl3 on the metals, nitrides and oxides that meet in selective deposition", "what_changes": "the surface", "about": "These values are gathered from the members' own records, and the series may have further members that aren't given here. A pair of members is compared in the methods that have both. The methods disagree on it if two put it in opposite orders, each by more than any stated margin, and it's otherwise too close to tell if one is within that margin. Signs are counted likewise. A percentage is null where the mean size is within the margin. Agreement between methods doesn't show that they're right.", "quantities": [{"quantity": "Si 2p3/2 binding energy from the Fermi level, in eV", "methods_and_checks": ["Plane-wave PAW DFT in VASP 6.6.1, as the difference of total energies with and without a core hole, corrected on a surface for the hole's periodic images. Each functional takes the same structure, which r²SCAN+rVV10 in our DFT code relaxed, mostly from a learned potential's proposal. Each element's binding energies are tied to one measured line, so the functionals' agreement on their size shows little, and it's their changes between members that test them. The runs have a frozen core, and on our test molecules r²SCAN's 2p shifts of Al, Si, P and S were on average 6 to 7% larger than all-electron PySCF's, by up to 0.6 eV, and some metals' were off by as large a share or more. A small shift whose initial- and final-state parts nearly cancel can be off by a larger one. A member with unlike atoms of an element gives the sort that its note names. Unless the quantity names an element, that atom can be of another element from one member to the next, as the one that binds comes first. Outside metals each face has its own zero, its vacuum level, so a change of binding energy between faces includes that of their potentials, and spectra wouldn't show it as it stands. Members can differ in their site and coverage, and their own records have the known errors."], "members": [{"member": "bare Cu(111)", "note": "2p3/2 of Si in CH3Cl2Si, bonded to C and 2 Cl, and to Cu of the surface; its sort is unchecked against measurements", "r²SCAN": 100.87, "RPBE": 100.86, "PBEsol": 100.88}, {"member": "bare Ru(0001)", "note": "2p3/2 of Si in CH3Cl2Si, bonded to C and 2 Cl, and to Ru of the surface; its sort is unchecked against measurements", "r²SCAN": 100.84, "RPBE": 100.82, "PBEsol": 100.84}, {"member": "Ru(0001), with a quarter layer of O in hcp hollows (2×2)", "note": "2p3/2 of Si in CH3ClSi, bonded to C and Cl, and to O and Ru of the surface; its sort is unchecked against measurements", "r²SCAN": 100.28, "RPBE": 100.3, "PBEsol": 100.35}, {"member": "bare Mo(110)", "note": "2p3/2 of Si in CH3Si, bonded to C, and to 4 Mo of the surface; its sort is unchecked against measurements", "r²SCAN": 98.72, "RPBE": 98.83, "PBEsol": 98.97}, {"member": "bare TiN(100)", "note": "2p3/2 of Si in CH3Cl2Si, bonded to C and 2 Cl, and to Ti of the surface; its sort is unchecked against measurements", "r²SCAN": 101.22, "RPBE": 101.13, "PBEsol": 101.17}], "agreement": {"margin": 0.1, "all methods": {"on_each_member's_sign": {"agree": 5, "disagree": 0}, "on_each_pair's_order": {"agree": 9, "disagree": 0, "too_close_to_tell": 1}}, "RPBE against r²SCAN": {"on_each_member's_sign": {"agree": 5, "disagree": 0}, "on_each_pair's_order": {"agree": 9, "disagree": 0, "too_close_to_tell": 1}, "mean_difference": 0.002, "mean_absolute_difference_as_percent_of_the_mean_size": 0.0, "mean_absolute_difference_in_changes_between_members_as_percent_of_their_mean_size": 7.9}, "PBEsol against r²SCAN": {"on_each_member's_sign": {"agree": 5, "disagree": 0}, "on_each_pair's_order": {"agree": 9, "disagree": 0, "too_close_to_tell": 1}, "mean_difference": 0.056, "mean_absolute_difference_as_percent_of_the_mean_size": 0.1, "mean_absolute_difference_in_changes_between_members_as_percent_of_their_mean_size": 12.0}}}, {"quantity": "shift from free SiMeCl3's Si bonded to C and 3 Cl, in eV", "methods_and_checks": ["Plane-wave PAW DFT in VASP 6.6.1, as the difference of total energies with and without a core hole, corrected on a surface for the hole's periodic images. Each functional takes the same structure, which r²SCAN+rVV10 in our DFT code relaxed, mostly from a learned potential's proposal. Each element's binding energies are tied to one measured line, so the functionals' agreement on their size shows little, and it's their changes between members that test them. The runs have a frozen core, and on our test molecules r²SCAN's 2p shifts of Al, Si, P and S were on average 6 to 7% larger than all-electron PySCF's, by up to 0.6 eV, and some metals' were off by as large a share or more. A small shift whose initial- and final-state parts nearly cancel can be off by a larger one. A member with unlike atoms of an element gives the sort that its note names. Unless the quantity names an element, that atom can be of another element from one member to the next, as the one that binds comes first. Outside metals each face has its own zero, its vacuum level, so a change of binding energy between faces includes that of their potentials, and spectra wouldn't show it as it stands. Members can differ in their site and coverage, and their own records have the known errors."], "members": [{"member": "bare Cu(111)", "note": "2p3/2 of Si in CH3Cl2Si, bonded to C and 2 Cl, and to Cu of the surface; counted from free SiMeCl3's Si bonded to C and 3 Cl; its sort is unchecked against measurements", "r²SCAN": -3.43, "RPBE": -3.46, "PBEsol": -3.21}, {"member": "bare Ru(0001)", "note": "2p3/2 of Si in CH3Cl2Si, bonded to C and 2 Cl, and to Ru of the surface; counted from free SiMeCl3's Si bonded to C and 3 Cl; its sort is unchecked against measurements", "r²SCAN": -3.26, "RPBE": -3.24, "PBEsol": -2.99}, {"member": "Ru(0001), with a quarter layer of O in hcp hollows (2×2)", "note": "2p3/2 of Si in CH3ClSi, bonded to C and Cl, and to O and Ru of the surface; counted from free SiMeCl3's Si bonded to C and 3 Cl; its sort is unchecked against measurements", "r²SCAN": -3.66, "RPBE": -3.6, "PBEsol": -3.36}, {"member": "bare Mo(110)", "note": "2p3/2 of Si in CH3Si, bonded to C, and to 4 Mo of the surface; counted from free SiMeCl3's Si bonded to C and 3 Cl; its sort is unchecked against measurements", "r²SCAN": -5.8, "RPBE": -5.66, "PBEsol": -5.3}, {"member": "bare TiN(100)", "note": "2p3/2 of Si in CH3Cl2Si, bonded to C and 2 Cl, and to Ti of the surface; counted from free SiMeCl3's Si bonded to C and 3 Cl; its sort is unchecked against measurements", "r²SCAN": -5.23, "RPBE": -5.17, "PBEsol": -4.93}, {"member": "hydroxylated monoclinic HfO₂(-111), with 2.3 terminal OH and 2.3 bridging OH per nm²", "note": "2p3/2 of Si in CH3Cl2Si, bonded to C and 2 Cl, and to O of the surface; counted from free SiMeCl3's Si bonded to C and 3 Cl; its sort is unchecked against measurements", "r²SCAN": -1.63, "HSE06": -1.62, "PBEsol": -1.64}], "agreement": {"margin": 0.1, "all methods": {"on_each_member's_sign": {"agree": 6, "disagree": 0}, "on_each_pair's_order": {"agree": 15, "disagree": 0}}, "PBEsol against r²SCAN": {"on_each_member's_sign": {"agree": 6, "disagree": 0}, "on_each_pair's_order": {"agree": 15, "disagree": 0}, "mean_difference": 0.263, "mean_absolute_difference_as_percent_of_the_mean_size": 7.0, "mean_absolute_difference_in_changes_between_members_as_percent_of_their_mean_size": 10.4}, "RPBE against r²SCAN": {"on_each_member's_sign": {"agree": 5, "disagree": 0}, "on_each_pair's_order": {"agree": 10, "disagree": 0}, "mean_difference": 0.05, "mean_absolute_difference_as_percent_of_the_mean_size": 1.4, "mean_absolute_difference_in_changes_between_members_as_percent_of_their_mean_size": 5.5}}}, {"quantity": "Cl 2p3/2 binding energy from the Fermi level, in eV", "methods_and_checks": ["Plane-wave PAW DFT in VASP 6.6.1, as the difference of total energies with and without a core hole, corrected on a surface for the hole's periodic images. Each functional takes the same structure, which r²SCAN+rVV10 in our DFT code relaxed, mostly from a learned potential's proposal. Each element's binding energies are tied to one measured line, so the functionals' agreement on their size shows little, and it's their changes between members that test them. The runs have a frozen core, and on our test molecules r²SCAN's 2p shifts of Al, Si, P and S were on average 6 to 7% larger than all-electron PySCF's, by up to 0.6 eV, and some metals' were off by as large a share or more. A small shift whose initial- and final-state parts nearly cancel can be off by a larger one. A member with unlike atoms of an element gives the sort that its note names. Unless the quantity names an element, that atom can be of another element from one member to the next, as the one that binds comes first. Outside metals each face has its own zero, its vacuum level, so a change of binding energy between faces includes that of their potentials, and spectra wouldn't show it as it stands. Members can differ in their site and coverage, and their own records have the known errors."], "members": [{"member": "bare Cu(111)", "note": "2p3/2 of Cl, bonded to 3 Cu of the surface; its sort is unchecked against measurements", "r²SCAN": 198.28, "RPBE": 198.35, "PBEsol": 198.36}, {"member": "bare Ru(0001)", "note": "2p3/2 of Cl, bonded to 3 Ru of the surface; its sort is unchecked against measurements", "r²SCAN": 198.86, "RPBE": 198.93, "PBEsol": 198.98}, {"member": "Ru(0001), with a quarter layer of O in hcp hollows (2×2)", "note": "2p3/2 of Cl, bonded to 3 Ru of the surface; its sort is unchecked against measurements", "r²SCAN": 198.46, "RPBE": 198.55, "PBEsol": 198.62}, {"member": "bare Mo(110)", "note": "2p3/2 of Cl, bonded to 3 Mo of the surface; its sort is unchecked against measurements", "r²SCAN": 199.48, "RPBE": 199.5, "PBEsol": 199.54}, {"member": "bare TiN(100)", "note": "2p3/2 of Cl, bonded to Ti of the surface; its sort is unchecked against measurements", "r²SCAN": 198.08, "RPBE": 198.04, "PBEsol": 198.03}], "agreement": {"margin": 0.1, "all methods": {"on_each_member's_sign": {"agree": 5, "disagree": 0}, "on_each_pair's_order": {"agree": 10, "disagree": 0}}, "RPBE against r²SCAN": {"on_each_member's_sign": {"agree": 5, "disagree": 0}, "on_each_pair's_order": {"agree": 10, "disagree": 0}, "mean_difference": 0.042, "mean_absolute_difference_as_percent_of_the_mean_size": 0.0, "mean_absolute_difference_in_changes_between_members_as_percent_of_their_mean_size": 9.2}, "PBEsol against r²SCAN": {"on_each_member's_sign": {"agree": 5, "disagree": 0}, "on_each_pair's_order": {"agree": 10, "disagree": 0}, "mean_difference": 0.074, "mean_absolute_difference_as_percent_of_the_mean_size": 0.0, "mean_absolute_difference_in_changes_between_members_as_percent_of_their_mean_size": 14.2}}}, {"quantity": "shift from free SiMeCl3's Cl bonded to Si, in eV", "methods_and_checks": ["Plane-wave PAW DFT in VASP 6.6.1, as the difference of total energies with and without a core hole, corrected on a surface for the hole's periodic images. Each functional takes the same structure, which r²SCAN+rVV10 in our DFT code relaxed, mostly from a learned potential's proposal. Each element's binding energies are tied to one measured line, so the functionals' agreement on their size shows little, and it's their changes between members that test them. The runs have a frozen core, and on our test molecules r²SCAN's 2p shifts of Al, Si, P and S were on average 6 to 7% larger than all-electron PySCF's, by up to 0.6 eV, and some metals' were off by as large a share or more. A small shift whose initial- and final-state parts nearly cancel can be off by a larger one. A member with unlike atoms of an element gives the sort that its note names. Unless the quantity names an element, that atom can be of another element from one member to the next, as the one that binds comes first. Outside metals each face has its own zero, its vacuum level, so a change of binding energy between faces includes that of their potentials, and spectra wouldn't show it as it stands. Members can differ in their site and coverage, and their own records have the known errors."], "members": [{"member": "bare Cu(111)", "note": "2p3/2 of Cl, bonded to 3 Cu of the surface; counted from free SiMeCl3's Cl bonded to Si; its sort is unchecked against measurements", "r²SCAN": -3.14, "RPBE": -3.23, "PBEsol": -2.98}, {"member": "bare Ru(0001)", "note": "2p3/2 of Cl, bonded to 3 Ru of the surface; counted from free SiMeCl3's Cl bonded to Si; its sort is unchecked against measurements", "r²SCAN": -2.37, "RPBE": -2.39, "PBEsol": -2.11}, {"member": "Ru(0001), with a quarter layer of O in hcp hollows (2×2)", "note": "2p3/2 of Cl, bonded to 3 Ru of the surface; counted from free SiMeCl3's Cl bonded to Si; its sort is unchecked against measurements", "r²SCAN": -2.6, "RPBE": -2.61, "PBEsol": -2.34}, {"member": "bare Mo(110)", "note": "2p3/2 of Cl, bonded to 3 Mo of the surface; counted from free SiMeCl3's Cl bonded to Si; its sort is unchecked against measurements", "r²SCAN": -2.17, "RPBE": -2.24, "PBEsol": -1.99}, {"member": "bare TiN(100)", "note": "2p3/2 of Cl, bonded to Ti of the surface; counted from free SiMeCl3's Cl bonded to Si; its sort is unchecked against measurements", "r²SCAN": -5.49, "RPBE": -5.52, "PBEsol": -5.33}, {"member": "hydroxylated monoclinic HfO₂(-111), with 2.3 terminal OH and 2.3 bridging OH per nm²", "note": "2p3/2 of Cl, bonded to Hf of the surface; counted from free SiMeCl3's Cl bonded to Si; its sort is unchecked against measurements", "r²SCAN": -3.4, "HSE06": -3.4, "PBEsol": -3.31}], "agreement": {"margin": 0.1, "all methods": {"on_each_member's_sign": {"agree": 6, "disagree": 0}, "on_each_pair's_order": {"agree": 15, "disagree": 0}}, "PBEsol against r²SCAN": {"on_each_member's_sign": {"agree": 6, "disagree": 0}, "on_each_pair's_order": {"agree": 15, "disagree": 0}, "mean_difference": 0.185, "mean_absolute_difference_as_percent_of_the_mean_size": 5.8, "mean_absolute_difference_in_changes_between_members_as_percent_of_their_mean_size": 5.8}, "RPBE against r²SCAN": {"on_each_member's_sign": {"agree": 5, "disagree": 0}, "on_each_pair's_order": {"agree": 10, "disagree": 0}, "mean_difference": -0.044, "mean_absolute_difference_as_percent_of_the_mean_size": 1.4, "mean_absolute_difference_in_changes_between_members_as_percent_of_their_mean_size": 2.8}}}, {"quantity": "C 1s binding energy from the Fermi level, in eV", "methods_and_checks": ["Plane-wave PAW DFT in VASP 6.6.1, as the difference of total energies with and without a core hole, corrected on a surface for the hole's periodic images. Each functional takes the same structure, which r²SCAN+rVV10 in our DFT code relaxed, mostly from a learned potential's proposal. Each element's binding energies are tied to one measured line, so the functionals' agreement on their size shows little, and it's their changes between members that test them. The runs have a frozen core, and on our test molecules r²SCAN's 2p shifts of Al, Si, P and S were on average 6 to 7% larger than all-electron PySCF's, by up to 0.6 eV, and some metals' were off by as large a share or more. A small shift whose initial- and final-state parts nearly cancel can be off by a larger one. A member with unlike atoms of an element gives the sort that its note names. Unless the quantity names an element, that atom can be of another element from one member to the next, as the one that binds comes first. Outside metals each face has its own zero, its vacuum level, so a change of binding energy between faces includes that of their potentials, and spectra wouldn't show it as it stands. Members can differ in their site and coverage, and their own records have the known errors."], "members": [{"member": "bare Cu(111)", "note": "1s of C in CH3Cl2Si, bonded to 3 H and Si; its sort is unchecked against measurements", "r²SCAN": 283.84, "RPBE": 283.9, "PBEsol": 283.85}, {"member": "bare Ru(0001)", "note": "1s of C in CH3Cl2Si, bonded to 3 H and Si; its sort is unchecked against measurements", "r²SCAN": 283.98, "RPBE": 284.04, "PBEsol": 283.99}, {"member": "Ru(0001), with a quarter layer of O in hcp hollows (2×2)", "note": "1s of C in CH3ClSi, bonded to 3 H and Si; its sort is unchecked against measurements", "r²SCAN": 283.72, "RPBE": 283.83, "PBEsol": 283.83}, {"member": "bare Mo(110)", "note": "1s of C in CH3Si, bonded to 3 H and Si; its sort is unchecked against measurements", "r²SCAN": 284.05, "RPBE": 284.11, "PBEsol": 284.11}, {"member": "bare TiN(100)", "note": "1s of C in CH3Cl2Si, bonded to 3 H and Si; its own record has a doubt; its sort is unchecked against measurements. With a hole in every cell the work function is under 2 eV, so the species probably draws too many electrons.", "r²SCAN": 284.61, "RPBE": 284.59, "PBEsol": 284.52}], "agreement": {"margin": 0.1, "all methods": {"on_each_member's_sign": {"agree": 5, "disagree": 0}, "on_each_pair's_order": {"agree": 8, "disagree": 0, "too_close_to_tell": 2}}, "RPBE against r²SCAN": {"on_each_member's_sign": {"agree": 5, "disagree": 0}, "on_each_pair's_order": {"agree": 8, "disagree": 0, "too_close_to_tell": 2}, "mean_difference": 0.054, "mean_absolute_difference_as_percent_of_the_mean_size": 0.0, "mean_absolute_difference_in_changes_between_members_as_percent_of_their_mean_size": 13.1}, "PBEsol against r²SCAN": {"on_each_member's_sign": {"agree": 5, "disagree": 0}, "on_each_pair's_order": {"agree": 8, "disagree": 0, "too_close_to_tell": 2}, "mean_difference": 0.02, "mean_absolute_difference_as_percent_of_the_mean_size": 0.0, "mean_absolute_difference_in_changes_between_members_as_percent_of_their_mean_size": 22.6}}}, {"quantity": "shift from free SiMeCl3's C bonded to 3 H and Si, in eV", "methods_and_checks": ["Plane-wave PAW DFT in VASP 6.6.1, as the difference of total energies with and without a core hole, corrected on a surface for the hole's periodic images. Each functional takes the same structure, which r²SCAN+rVV10 in our DFT code relaxed, mostly from a learned potential's proposal. Each element's binding energies are tied to one measured line, so the functionals' agreement on their size shows little, and it's their changes between members that test them. The runs have a frozen core, and on our test molecules r²SCAN's 2p shifts of Al, Si, P and S were on average 6 to 7% larger than all-electron PySCF's, by up to 0.6 eV, and some metals' were off by as large a share or more. A small shift whose initial- and final-state parts nearly cancel can be off by a larger one. A member with unlike atoms of an element gives the sort that its note names. Unless the quantity names an element, that atom can be of another element from one member to the next, as the one that binds comes first. Outside metals each face has its own zero, its vacuum level, so a change of binding energy between faces includes that of their potentials, and spectra wouldn't show it as it stands. Members can differ in their site and coverage, and their own records have the known errors."], "members": [{"member": "bare Cu(111)", "note": "1s of C in CH3Cl2Si, bonded to 3 H and Si; counted from free SiMeCl3's C bonded to 3 H and Si; its sort is unchecked against measurements", "r²SCAN": -2.2, "RPBE": -2.33, "PBEsol": -2.16}, {"member": "bare Ru(0001)", "note": "1s of C in CH3Cl2Si, bonded to 3 H and Si; counted from free SiMeCl3's C bonded to 3 H and Si; its sort is unchecked against measurements", "r²SCAN": -1.87, "RPBE": -1.93, "PBEsol": -1.77}, {"member": "Ru(0001), with a quarter layer of O in hcp hollows (2×2)", "note": "1s of C in CH3ClSi, bonded to 3 H and Si; counted from free SiMeCl3's C bonded to 3 H and Si; its sort is unchecked against measurements", "r²SCAN": -1.96, "RPBE": -1.99, "PBEsol": -1.8}, {"member": "bare Mo(110)", "note": "1s of C in CH3Si, bonded to 3 H and Si; counted from free SiMeCl3's C bonded to 3 H and Si; its sort is unchecked against measurements", "r²SCAN": -2.21, "RPBE": -2.28, "PBEsol": -2.08}, {"member": "bare TiN(100)", "note": "1s of C in CH3Cl2Si, bonded to 3 H and Si; counted from free SiMeCl3's C bonded to 3 H and Si; its own record has a doubt; its sort is unchecked against measurements. With a hole in every cell the work function is under 2 eV, so the species probably draws too many electrons.", "r²SCAN": -3.57, "RPBE": -3.61, "PBEsol": -3.5}, {"member": "hydroxylated monoclinic HfO₂(-111), with 2.3 terminal OH and 2.3 bridging OH per nm²", "note": "1s of C in CH3Cl2Si, bonded to 3 H and Si; counted from free SiMeCl3's C bonded to 3 H and Si; its sort is unchecked against measurements", "r²SCAN": -1.37, "HSE06": -1.36, "PBEsol": -1.36}], "agreement": {"margin": 0.1, "all methods": {"on_each_member's_sign": {"agree": 6, "disagree": 0}, "on_each_pair's_order": {"agree": 13, "disagree": 0, "too_close_to_tell": 2}}, "PBEsol against r²SCAN": {"on_each_member's_sign": {"agree": 6, "disagree": 0}, "on_each_pair's_order": {"agree": 13, "disagree": 0, "too_close_to_tell": 2}, "mean_difference": 0.085, "mean_absolute_difference_as_percent_of_the_mean_size": 3.9, "mean_absolute_difference_in_changes_between_members_as_percent_of_their_mean_size": 8.6}, "RPBE against r²SCAN": {"on_each_member's_sign": {"agree": 5, "disagree": 0}, "on_each_pair's_order": {"agree": 8, "disagree": 0, "too_close_to_tell": 2}, "mean_difference": -0.066, "mean_absolute_difference_as_percent_of_the_mean_size": 2.8, "mean_absolute_difference_in_changes_between_members_as_percent_of_their_mean_size": 6.3}}}, {"quantity": "shift from the substrate's own line, of a surface atom that the species has changed, in eV", "methods_and_checks": ["Plane-wave PAW DFT in VASP 6.6.1, as the difference of total energies with and without a core hole, corrected on a surface for the hole's periodic images. Each functional takes the same structure, which r²SCAN+rVV10 in our DFT code relaxed, mostly from a learned potential's proposal. Each element's binding energies are tied to one measured line, so the functionals' agreement on their size shows little, and it's their changes between members that test them. The runs have a frozen core, and on our test molecules r²SCAN's 2p shifts of Al, Si, P and S were on average 6 to 7% larger than all-electron PySCF's, by up to 0.6 eV, and some metals' were off by as large a share or more. A small shift whose initial- and final-state parts nearly cancel can be off by a larger one. A member with unlike atoms of an element gives the sort that its note names. Unless the quantity names an element, that atom can be of another element from one member to the next, as the one that binds comes first. Outside metals each face has its own zero, its vacuum level, so a change of binding energy between faces includes that of their potentials, and spectra wouldn't show it as it stands. Members can differ in their site and coverage, and their own records have the known errors."], "members": [{"member": "bare Cu(111)", "note": "2p3/2 of surface Cu bonded to 9 Cu, and to Si of the species; its sort is unchecked against measurements", "r²SCAN": 0.44, "RPBE": 0.43, "PBEsol": 0.42}, {"member": "bare Ru(0001)", "note": "3d5/2 of surface Ru bonded to 9 Ru, and to Si of the species; its sort is unchecked against measurements", "r²SCAN": -0.41, "RPBE": -0.4, "PBEsol": -0.41}, {"member": "Ru(0001), with a quarter layer of O in hcp hollows (2×2)", "note": "3d5/2 of surface Ru bonded to 9 Ru, and to Si of the species; its sort is unchecked against measurements", "r²SCAN": -0.33, "RPBE": -0.31, "PBEsol": -0.33}, {"member": "bare Mo(110)", "note": "3d5/2 of surface Mo bonded to 10 Mo, and to Si of the species; its sort is unchecked against measurements", "r²SCAN": -0.29, "RPBE": -0.29, "PBEsol": -0.3}, {"member": "bare TiN(100)", "note": "2p3/2 of surface Ti bonded to 5 N, and to Cl of the species; its sort is unchecked against measurements", "r²SCAN": 0.24, "RPBE": 0.2, "PBEsol": 0.2}, {"member": "hydroxylated monoclinic HfO₂(-111), with 2.3 terminal OH and 2.3 bridging OH per nm²", "note": "4f7/2 of surface Hf bonded to 6 O, and to Cl of the species; its sort is unchecked against measurements", "r²SCAN": 0.09, "HSE06": 0.09, "PBEsol": 0.08}], "agreement": {"margin": 0.1, "all methods": {"on_each_member's_sign": {"agree": 5, "disagree": 0, "too_close_to_tell": 1}, "on_each_pair's_order": {"agree": 13, "disagree": 0, "too_close_to_tell": 2}}, "PBEsol against r²SCAN": {"on_each_member's_sign": {"agree": 5, "disagree": 0, "too_close_to_tell": 1}, "on_each_pair's_order": {"agree": 13, "disagree": 0, "too_close_to_tell": 2}, "mean_difference": -0.0133, "mean_absolute_difference_as_percent_of_the_mean_size": 4.4, "mean_absolute_difference_in_changes_between_members_as_percent_of_their_mean_size": 4.1}, "RPBE against r²SCAN": {"on_each_member's_sign": {"agree": 5, "disagree": 0}, "on_each_pair's_order": {"agree": 8, "disagree": 0, "too_close_to_tell": 2}, "mean_difference": -0.004, "mean_absolute_difference_as_percent_of_the_mean_size": 4.7, "mean_absolute_difference_in_changes_between_members_as_percent_of_their_mean_size": 6.2}}}]}